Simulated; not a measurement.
{"formula": "Pb2ZrTiO6", "space_group": "P4mm", "property": "Pockels effect", "method": {"name": "r²SCAN perturbation theory for χ⁽²⁾, the Raman tensors, the Born charges and the vibrations at Γ, in a clamped cell at 0 K and at low optical frequency", "program": "The DFT code, with our own scripts for combining those by Veithen, Gonze and Ghosez's formula", "known_error": "In our tests of χ⁽²⁾, from which the electrons' part follows, on 17 crystals with gaps over 1.5 eV in r²SCAN, a main entry was typically 15% from the one measured with infrared light and at worst 3 times it, in NaNO₂, and small entries were far rougher."}, "notes": ["The electrons' response keeps r²SCAN's own gap, which is about 2.1 eV on its k-mesh, though a mesh can miss the band edges. The electrons' part of r doesn't rest on the vibrations, and is given for its own best directions.", "Where a cation has a lone pair, as Pb, Bi and Sn can, r²SCAN can greatly overstate the polar distortion, as it did in PbTiO₃ and Sn₂P₂S₆.", "The values leave out spin–orbit coupling.", "The remaining notes are on the crystal's structure and ground state.", "The gap in r²SCAN is typically 20 to 30% too narrow, by our tests."], "values": {"largest_r_pm_per_V": null, "largest_n3r_pm_per_V": null, "largest_n3r_over_the_permittivity_along_the_field_pm_per_V": null, "largest_electrons_part_pm_per_V": 1.62, "refractive_indices_for_light_polarised": {"across c": 2.453, "along c": 2.388}}, "measured": ["Measured on PbZr0.5Ti0.5O3 (alloy, P4mm): refractive index 2.54 (film, ellipsometry at 633 nm)."], "structure": {"cell": {"a": 3.999, "c": 8.565}, "sites": [["Pb", "1a", 0, 0, 0], ["Pb", "1a", 0, 0, 0.4698], ["Zr", "1b", 0.5, 0.5, 0.711], ["Ti", "1b", 0.5, 0.5, 0.2056], ["O", "1b", 0.5, 0.5, 0.4109], ["O", "1b", 0.5, 0.5, 0.9393], ["O", "2c", 0.5, 0, 0.1733], ["O", "2c", 0.5, 0, 0.6519]], "relaxed_in": "r²SCAN", "starting_structure": "a calculated one from the Materials Project"}, "ground_state": {"method": "r²SCAN", "program": "dft", "energy_above_hull_meV_per_atom": 37, "magnetic_order": "none"}, "notes_on_the_results": {"notes": ["No r is given. A polar vibration, at 7i cm⁻¹, is too near zero to tell whether the crystal would distort, since for such a vibration a real frequency under 35 cm⁻¹ can't be told from an imaginary one. That vibration's kinetic energy is 57% O, 29% Pb and 13% Zr.", "The remaining notes are on the crystal's structure and ground state.", "Another structure of this formula, one from the Materials Project in space group P4mm too but with its atoms arranged differently, lies 16 meV per atom below the crystal."]}, "run_times": {"this_property": ["r²SCAN DFPT Raman tensors and χ⁽²⁾ with their ground state (10 atoms, 108 k-points, further k-points of its own for the field's response): 71 s on 16 vCPUs (AMD EPYC).", "r²SCAN DFPT Γ-point phonons, permittivity and Born charges with their ground state (10 atoms, 100 k-points, further k-points of its own for the field's response): 21 s on 16 vCPUs (AMD EPYC).", "r²SCAN DFPT Γ-point phonons with their ground state (10 atoms, 432 k-points): 55 s on 16 vCPUs (AMD EPYC).", "Together these used 39 vCPU-minutes."]}}